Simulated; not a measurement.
{"subject": "Segregation of Ni in place of Ru to the Σ3 (112)[1-10] symmetric tilt boundary of RuAl (CsCl type)", "series": ["Guests in place of Ru at the Σ3 (112)[1-10] symmetric tilt boundary of RuAl (CsCl type), in which the guest changes", "Ni in place of Ru at the grain boundaries of RuAl (CsCl type), in which the boundary changes"], "method": "Plane-wave PAW r²SCAN, at a cutoff of 480 eV, with no spin–orbit coupling, zero-point energy or entropy. The periodic cell has 176 sites and one guest for every 0.87 nm² of the boundary, 9.9 Å from its images. Its size is fixed, and its second boundary, whose atoms are held, is 13.5 Å away. The learned potential PET-MAD proposed forms at the boundary from 30 starts. r²SCAN relaxed 3 of those forms, mostly the likeliest to be lowest. The perfect crystal, in a cell of 128 sites, was searched likewise. Throughout, the perfect crystal included, the guest replaces one Ru atom. It may prefer another sort of site, which isn't compared here. A guest beside a vacancy wasn't tried, and a large one may lie lower there. Relaxations ran to 0.015 eV/Å, looser than the program's default, on 4 k-points with a Gaussian smearing of 0.25 eV. Each energy is a single point on 24 k-points, at a smearing of 0.15 eV, with a search for lower electronic states, extrapolated to no smearing. In those the program solves a few k-points and interpolates to the rest, which isn't its default, and the search's trials take a coarser mesh. The other cells' meshes are about as dense. The other methods are such single points on r²SCAN's lowest structures, scaled to their own volume of RuAl: PBEsol (360 eV, lengths × 0.9975) and RPBE (360 eV, lengths × 1.0131). Neighbours are an element's atoms up to 1.25 times as far as its nearest. A segregation energy is a form's energy less that of the guest's lowest form in the perfect crystal, so a negative one means that the boundary binds it. Whether the guest would dissolve or precipitate isn't tested.", "known_errors": "In our tests on 6 cases in conducting compounds, twice the area moved the lowest segregation energy by 0.03 eV on average (3% of the mean size, and at most 0.05 eV), and the change in the work of separation by 0.02 eV on average (2% of the mean size, and at most 0.03 eV). Harder searches on other potentials found a form over 0.05 eV lower, in the bulk or at the boundary, in 1 of 20 random cases, and on the faces in 1 of 20. The wider cells were of NiAl, RuAl and TiN, the searches were in those, ZrN and TaN, and neither had a silicide or an antisite.", "lab_check": "Too few measurements could be compared to pass or fail our segregation energies in conducting compounds. Against the only one, a loosely measured free energy in NiAl, r²SCAN bound the guest too strongly, by 438% of the measured size.", "clean_boundary": {"method": "r²SCAN", "crystal": "CsCl type", "sigma": 3, "disorientation_deg": 60.0, "energy_J_m2": 0.633, "excess_volume_A": 0.14, "work_of_separation_J_m2": 4.86, "roomiest_hole_radius_A": 1.87, "roomiest_hole_radius_in_the_bulk_A": 1.67, "repeat_in_coincidence_cells": 1, "found_by": "A search of 1,492 trials on interatomic potentials, ranked by the learned PET-MAD, varied the grains' slide, the boundary's number of atoms and its repeat, at the crystal's composition. r²SCAN relaxed the lowest candidates, and this is the lowest of those that ended soundly, or the simplest that ties with it."}, "doubts": ["Some of these results are doubtful; see the notes after them."], "in_the_perfect_crystal": [{"form": "in place of Ru", "r²SCAN": {"site_without_the_guest": {"neighbours": "8 Al at a mean 2.58 Å and 6 Ru at a mean 2.98 Å", "Voronoi_volume_A3": 13.3}, "guest_to_neighbours_A": {"Al": [2.59, 2.59, 2.59, 2.59, 2.59, 2.59, 2.59, 2.59], "Ru": [2.95, 2.95, 2.95, 2.95, 2.95, 2.95]}, "guest_Voronoi_volume_A3": 13.2, "largest_move_of_the_host_A": 0.03, "guest_Bader_charge_e": -1.07}}], "at_the_boundary": [{"form": "in place of Ru, 1.3 Å from the plane", "such_places_per_nm2": 9.18, "r²SCAN": {"site_without_the_guest": {"neighbours": "6 Ru at a mean 2.89 Å and 7 Al at a mean 2.62 Å", "Voronoi_volume_A3": 13.6}, "guest_to_neighbours_A": {"Al": [2.52, 2.56, 2.57, 2.57, 2.61, 2.65, 2.66], "Ru": [2.59, 2.89, 2.91, 2.91, 2.93, 2.93]}, "guest_Voronoi_volume_A3": 13.3, "largest_move_of_the_host_A": 0.06, "guest_Bader_charge_e": -0.9, "segregation_energy_eV": 0.0}}, {"form": "in place of Ru, on the plane (the roomiest site)", "such_places_per_nm2": 4.59, "r²SCAN": {"site_without_the_guest": {"neighbours": "8 Al at a mean 2.64 Å and 6 Ru at a mean 2.98 Å", "Voronoi_volume_A3": 14.0}, "guest_to_neighbours_A": {"Al": [2.55, 2.6, 2.6, 2.6, 2.67, 2.67, 2.68, 2.68], "Ru": [2.94, 2.95, 2.95, 2.95, 3.03, 3.03]}, "guest_Voronoi_volume_A3": 13.8, "largest_move_of_the_host_A": 0.04, "guest_Bader_charge_e": -1.03, "segregation_energy_eV": 0.21}}, {"form": "in place of Ru, 2.5 Å from the plane (the tightest site)", "such_places_per_nm2": 9.18, "r²SCAN": {"site_without_the_guest": {"neighbours": "8 Al at a mean 2.58 Å and 6 Ru at a mean 3.01 Å", "Voronoi_volume_A3": 13.3}, "guest_to_neighbours_A": {"Al": [2.54, 2.54, 2.58, 2.59, 2.59, 2.6, 2.6, 2.62], "Ru": [2.94, 2.94, 2.95, 2.99, 2.99, 3.02]}, "guest_Voronoi_volume_A3": 13.2, "largest_move_of_the_host_A": 0.06, "guest_Bader_charge_e": -1.08, "segregation_energy_eV": 0.26}}], "lowest_form": {"segregation_energy_eV": {"r²SCAN": 0.0, "PBEsol": -0.02, "RPBE": -0.01}, "agreement": "In r²SCAN, PBEsol and RPBE the value is within 0.05 eV of zero."}, "structure": {"about": "The lowest form at the boundary, relaxed in r²SCAN, in Å, from the guest outwards. The boundary is normal to z.", "cell": [[8.437, 5.167, 0.0], [-8.437, 5.167, 0.0], [0.0, 0.0, 27.069]], "atoms": "Ni 0.00 0.00 0.00; Al 0.00 2.52 -0.01; Al 0.00 -0.93 -2.39; Al -2.11 0.85 -1.18; Al 2.11 0.85 -1.18; Ru 0.00 -0.04 2.59; Al 0.00 -2.61 0.00; Al 2.05 -1.01 1.34; Al -2.06 -1.01 1.35; Ru 0.00 1.65 -2.38; Ru 2.07 1.56 1.32; Ru -2.07 1.56 1.32; Ru 2.10 -1.72 -1.10; Ru -2.10 -1.72 -1.10; Al 0.00 2.52 2.71; Al 0.00 -2.64 2.71; Ru 2.11 -0.06 -3.58; Ru -2.11 -0.05 -3.58; Ru 2.11 3.43 -1.11; Ru -2.11 3.43 -1.11; Ru 4.21 -0.02 0.10; Ru -4.21 -0.02 0.10; Ru 0.00 -3.50 -2.38; Ru 2.10 -3.58 1.34; Ru -2.11 -3.57 1.34; Al 2.10 0.81 3.85; Al -2.10 0.81 3.85; Ru 2.13 -1.77 3.79; Ru -2.13 -1.77 3.80; Al 2.11 2.54 -3.57; Al -2.11 2.54 -3.57; Al 0.00 4.23 -2.40; Al 0.00 0.78 -4.82; Al -2.10 -2.63 -3.57; Al 2.10 -2.63 -3.57; Al 4.22 2.54 -0.02; Al -4.22 2.54 -0.02; Al 4.22 -0.93 -2.40; Al -4.22 -0.93 -2.40; Ru 4.21 -0.07 2.60; Ru -4.21 -0.07 2.60; Al 0.00 -0.95 5.04; Ru -4.22 1.66 -2.39; Ru 4.22 1.66 -2.39; Ru 0.00 5.14 0.08; Ru 0.00 -1.80 -4.82; Ru 0.00 1.63 5.08; Ru 2.11 3.41 3.79; Ru -2.11 3.41 3.79; Al 4.20 2.49 2.69; Al -4.20 2.49 2.69; Ru 0.00 5.12 2.60; Ru 0.00 3.37 -4.82; Ru 0.00 -3.53 5.08; Al 2.11 -0.91 -6.02; Al -2.11 -0.91 -6.02; Al 4.22 0.78 -4.82; Al -4.22 0.78 -4.82; Al -6.32 0.84 -1.17; Al 6.33 0.84 -1.17; Al 0.00 -4.38 -4.82; Al 6.33 -1.02 1.34; Al -6.33 -1.02 1.34; Ru 2.11 1.67 -6.02; Ru -2.11 1.67 -6.02; Al 0.00 4.21 5.08; Ru 2.11 -0.08 6.27; Ru -2.11 -0.08 6.27; Ru 4.22 -1.80 -4.82; Ru -4.22 -1.80 -4.82; Al -4.22 -0.96 5.09; Al 4.22 -0.96 5.09; Ru 4.21 1.63 5.07; Ru -4.21 1.63 5.07; Al 2.11 2.51 6.26; Al -2.11 2.51 6.26; Al 2.11 -2.65 6.26; Al -2.12 -2.65 6.26; Ru 0.00 -0.07 -7.26; Ru 2.11 -3.49 -6.02; Ru 6.33 -0.05 -3.58; Ru -2.11 -3.49 -6.02; Ru -6.33 -0.05 -3.58; Al 6.32 0.81 3.85; Al -6.33 0.81 3.85; Al 0.00 0.77 7.51; Al 0.00 2.50 -7.27; Ru 0.00 -1.81 7.49; Al 0.00 -2.66 -7.27; Ru 0.00 3.35 7.51; Ru 4.22 -0.07 -7.26; Ru -4.22 -0.07 -7.26; Al 4.22 0.76 7.51; Al -4.22 0.76 7.51; Al 0.00 -4.40 7.51; Al 2.11 0.81 -8.44; Al -2.11 0.81 -8.44; Al 4.22 2.50 -7.27; Al -4.22 2.50 -7.27; Al 6.33 -0.91 -6.02; Al -6.33 -0.91 -6.02; Ru 4.22 -1.82 7.51; Ru -4.22 -1.82 7.51; Ru 0.00 5.09 -7.26; Ru 2.11 -1.78 -8.45; Ru -2.11 -1.78 -8.45; Ru 6.33 -0.08 6.27; Ru -6.33 -0.08 6.27; Al 2.10 -0.93 8.70; Al -2.11 -0.93 8.70; Ru 2.11 1.66 8.70; Ru -2.11 1.66 8.70; Ru 2.11 3.38 -8.45; Ru -2.11 3.38 -8.45; Ru 2.11 -3.51 8.70; Ru -2.11 -3.51 8.70; Al 0.00 -0.97 -9.67; Ru 0.00 1.61 -9.73; Ru 0.00 -0.09 9.94; Al 0.00 2.49 9.95; Al 0.00 -2.67 9.95; Ru 0.00 -3.56 -9.73; Al 0.00 4.20 -9.67; Al 6.33 0.81 -8.44; Al -6.33 0.81 -8.44; Al 4.22 -0.97 -9.67; Al -4.22 -0.97 -9.67; Ru 4.22 1.61 -9.73; Ru -4.22 1.61 -9.73; Al 6.33 -0.93 8.70; Ru 4.22 -0.09 9.94; Al -6.33 -0.93 8.70; Ru -4.22 -0.09 9.94; Al 4.22 2.49 9.96; Al -4.22 2.49 9.96; Ru 2.11 -0.10 -10.93; Ru -2.11 -0.10 -10.93; Ru 0.00 5.08 9.95; Al 2.11 2.50 -10.83; Al -2.11 2.50 -10.83; Al 2.11 -2.67 -10.83; Al -2.11 -2.67 -10.83; Al 2.11 0.80 11.13; Al -2.11 0.80 11.13; Ru 2.11 -1.79 11.14; Ru -2.11 -1.79 11.14; Ru 2.11 3.37 11.14; Ru -2.11 3.37 11.14; Al 0.00 0.88 -12.19; Ru 0.00 -1.72 -12.19; Al 0.00 -0.98 12.36; Ru 0.00 1.60 12.42; Ru 6.33 -0.11 -10.93; Ru -6.33 -0.10 -10.93; Ru 0.00 3.44 -12.19; Al 6.32 0.80 11.13; Al -6.33 0.80 11.13; Ru 0.00 -3.56 12.42; Al 0.00 -4.29 -12.19; Al 4.22 0.88 -12.19; Al -4.22 0.88 -12.19; Ru 4.22 -1.72 -12.19; Ru -4.22 -1.72 -12.19; Al 0.00 4.19 12.36; Al 4.22 -0.98 12.36; Al -4.22 -0.98 12.36; Ru 4.22 1.60 12.42; Ru -4.22 1.60 12.42; Ru 2.11 -0.10 -13.45; Ru -2.11 -0.10 -13.45; Al 2.11 2.50 13.52; Al -2.11 2.50 13.52; Al 2.11 -2.67 13.52; Al -2.11 -2.67 13.52; Ru 6.33 -0.11 -13.45; Ru -6.33 -0.10 -13.45"}, "notes_on_the_results": {"doubts": ["In r²SCAN, at the boundary, the cell without the guest is magnetic, which may be an artefact."]}, "run_times": ["relaxations with the learned potential PET-MAD, which propose the guest's sites, 2 runs (128 to 176 atoms): 40 to 150 s each on 16 vCPUs (AMD EPYC).", "r²SCAN relaxation, 4 runs (128 to 176 atoms): 106 to 364 s each on 8 vCPUs (AMD EPYC).", "r²SCAN single point, with a search for lower electronic states, in the DFT code, 4 runs (128 to 176 atoms): 36 to 113 s each on one H200.", "r²SCAN single point, with a search for lower electronic states, in the DFT code, 2 runs (128 to 176 atoms): 26 to 114 s each on one H100.", "PBEsol stresses of the perfect crystal, for its lattice, in the DFT code (2 atoms): 5 s on 16 vCPUs (AMD EPYC).", "PBEsol single point, with a search for lower electronic states, in the DFT code, 3 runs (128 to 176 atoms): 18 to 23 s each on one H200.", "PBEsol single point, with a search for lower electronic states, in the DFT code (128 atoms): 79 s on 16 vCPUs (Intel Xeon).", "RPBE stresses of the perfect crystal, for its lattice, in the DFT code (2 atoms): 5 s on 16 vCPUs (AMD EPYC).", "RPBE single point, with a search for lower electronic states, in the DFT code (128 atoms): 20 s on one H100.", "RPBE single point, with a search for lower electronic states, in the DFT code (128 atoms): 94 s on 16 vCPUs (AMD EPYC).", "r²SCAN relaxation, 3 runs (176 atoms): 336 to 611 s each on 16 vCPUs (AMD EPYC).", "RPBE single point, with a search for lower electronic states, in the DFT code, 2 runs (176 atoms): 23 to 25 s each on one H200."]}